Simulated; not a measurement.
{"property": "capture of carriers at a defect's level", "host": "diamond", "formula": "C", "space_group": "Fd-3m", "defect": "As on a site of C next to Si on a site of C", "symbol": "As_C–Si_C", "level": "(0/-1)", "method": "Every value is calculated by DFT, and not measured, in our plane-wave PAW DFT code. Each is under its method's name: the screened hybrid HSE06; DD-r²SCAN, which is r²SCAN with a share of 1/ε∞ = 0.173 of unscreened exact exchange; the middle-range hybrid HISS; or plain r²SCAN, whose gap is too narrow. The cell has 216 sites, on r²SCAN's lattice, with a shifted 2×2×2 k-mesh and smooth cutoffs centred on 390 eV (HSE06, DD-r²SCAN, HISS and r²SCAN). Each charge's start came from a search of many sites, shapes and spins in r²SCAN and HSE06, on an earlier build. HSE06 relaxed those starts. To find two states that a downhill path joins, one charge's structure is then given the other charge and relaxed. Each method relaxed both states at those spins, and followed each along the line through the minima, with closed shells kept unpolarised. Lower electronic states were searched for at both minima's structures, and not at the other points. The points take a looser SCF tolerance than the default, which moved a test's energy by under 0.2 meV. Where the carrier leaves its orbital on the defect, the difference of the two curves is extended as a straight line. Levels have Kumagai and Oba's correction (Phys. Rev. B 89, 195205), and count from that method's own band edges. Cross-sections follow Alkauskas, Yan and Van de Walle (Phys. Rev. B 90, 075202), on each method's anharmonic curves. All take HSE06's electron–phonon coupling with the bands within 26 meV of the edge, uncorrected for the cell's charge, and a point charge's Sommerfeld factor at HSE06's harmonic mean mass. That analysis is by our own code. There is no spin–orbit coupling, dispersion term, vibrational entropy or narrowing of the gap by vibrations.", "lab_check": {"result": "This kind missed most of the marks that were set before it was compared with measurements. Only its levels passed. The figures are HSE06's, mostly for Si, Ge and GaN, and no gate oxide or silicon nitride was checked.", "levels": "Passed in HSE06 and DD-r²SCAN, and missed in the other two. 55 of 57 were found, and missed by 0.13 eV on average (10% of the gap), and by up to 0.67. DD-r²SCAN's missed by 0.13, HISS's by 0.18 and r²SCAN's by 0.28. Differences within a host missed by 0.14 eV, which is 90% of their mean size, though those over 0.2 eV had the right sign in 93% of pairs. The only three in oxides (Ga₂O₃ and ZnO) were all about 0.4 eV too shallow (34 to 71% of their depth). HSE06's gaps of GaN and AlN are 8% too narrow, and the other hybrids' 5 to 16% too wide. Oxides' gaps may be further off.", "relaxation_energies": "Missed. 20 were too large by 0.17 eV on average (53% of the measured mean), as an offset and not a factor, and the other hybrids' were larger still. In GaN about 0.07 eV of that comes from how the measured ones are defined. Changes within a host were good to 28%, and those over 0.1 eV had the right sign in 96% of pairs. Ten phonon energies were 37% too low, largely as they leave out the ions beyond the cell.", "light": "Missed. All 16 energies were too low, by 0.45 eV on average (17%; DD-r²SCAN's missed by 12% and HISS's by 11%) and by up to 1.3 in ZnO, though changes over 0.2 eV within a host all had the right sign. Ten widths in GaN were within 11% on average, but their order was unreliable.", "cross_sections": "Missed badly. 30 of 44 got a value. The 16 that release under three times their relaxation energy were off by a median factor of 10, and by up to 10⁵. The other 14 were off by a median factor of about 6,000, and by up to 10¹⁰ or more, nearly all too low, as were all 7 at attractive centres.", "barriers": "Missed. The cross-sections' own had a value for only 11, which missed by 0.02 eV on average, or as much as their size. Of the 16 classical barriers on the curves, 8 were under 0.1 eV, and the rest were 0.12 to 2.3 eV. So a high barrier or a small cross-section here doesn't show that the real capture is slow."}, "known_error": "A random sample, of 69 levels of 25 defects, was repeated in HSE06 in a cell about twice as large, at one k-point. In gaps over 2 eV the levels moved by 0.3% of the gap on average, the relaxation energies by 1.5% of their mean and the barriers by 5% of theirs. In narrower gaps those were 1.3%, 7% and 27%, the last mostly in a few cases. Cross-sections typically moved under twofold, but at worst by over 10⁵ (in Ge). By the later, fuller set of those repeats, about one in nine distances between the minima, and one in seven Huang–Rhys factors, moved by 10% or more. Searching 26 crossings in all coordinates changed their barriers by about 20% of their mean, and lowered 5 by over 0.1 eV. In a small cell, VASP's HSE06 repeated 172 sums of the two relaxation energies to 0.3% of their mean in the wider gaps, and to 0.5% in the narrower. In one more it ended in another electronic state, and was 55% higher. A barrier that rests on an extended curve is rough. Searching 61 defects again, with three times the random moves, found a lower state at 7 of their 183 stable charges (4%).", "definitions": "Q is the mass-weighted distance along the straight line from the higher charge's minimum (x = 0) to the lower's (x = 1). A charge's relaxation energy is its energy at the other's structure above its own minimum. Its phonon energy is from the cell's curvature along Q about that minimum, and its Huang–Rhys factor counts the phonons in its relaxation. A barrier on the curves is the least classical energy at which the two states meet, with the carrier at its band's edge. Tunnelling or a crossing off the line can make a real activation energy far lower, and a repulsive centre's field adds to it. Marcus's is (released − λ)²/4λ, for the mean relaxation energy λ, where the two are within twofold. A capture is inverted if it releases more than the final charge's relaxation energy. Light's energies are vertical ones, between the level and that band's edge. They're given where they lie in the gap and both charges keep the carrier on the defect, and don't show that it glows. A width is at half height, for a Gaussian. It takes one vibration along the line for all those in the cell, and so is narrower than they would give wherever soft and stiff ones both take part. A cross-section is for direct capture by many phonons alone, into one final structure, and is the coefficient over √(3kT/m), with the density-of-states mass. It leaves out capture through excited or hydrogen-like states, other vibrations, Auger capture and light, so a real one can be far larger. The carrier is taken to be in its band, though many oxides trap holes by themselves. A host's atom between the sites, with an empty site beside it, has sometimes just swung aside by about 1 Å, with its bonds whole. A small v is a vacancy.", "notes_with_values_in_HSE06_unless_they_name_another_method": ["Some of these results are doubtful; see the notes after them."], "band_gap_eV": {"HSE06": 5.29, "DD-r²SCAN": 5.59, "HISS": 6.02, "r²SCAN": 4.36}, "level_above_valence_band_eV": {"HSE06": 3.97, "DD-r²SCAN": 4.19, "HISS": 4.46, "r²SCAN": 3.5}, "distance_between_the_minima_u½Å": {"HSE06": 1.74, "DD-r²SCAN": 1.65, "HISS": 1.65, "r²SCAN": 1.7}, "longest_move_of_an_atom_Å": {"HSE06": 0.28, "DD-r²SCAN": 0.26, "HISS": 0.26, "r²SCAN": 0.27}, "states": [{"charge": 0, "net_spin_μB": 1, "structure_in_HSE06": "One Si lies 0.59 Å from a 4-fold site of C, with 4 C at 1.65 to 2.03 Å and 1 As at 2.08 Å. One As lies on a 4-fold site of C, with 3 C at 1.77 to 1.78 Å and 1 Si at 2.08 Å. Those two atoms are 2.08 Å apart. Of the host's other atoms, these have drawn apart: C–C from 1.54 to 2.05 Å.", "relaxation_energy_eV": {"HSE06": 0.43, "DD-r²SCAN": 0.43, "HISS": 0.46, "r²SCAN": 0.4}, "phonon_energy_meV": {"HSE06": 39, "DD-r²SCAN": 40, "HISS": 42, "r²SCAN": 37}, "Huang_Rhys_factor": {"HSE06": 11.0, "DD-r²SCAN": 11.0, "HISS": 11.0, "r²SCAN": 11.0}}, {"charge": -1, "net_spin_μB": 0, "structure_in_HSE06": "One Si lies 0.75 Å from a 4-fold site of C, with 4 C at 1.64 to 1.87 Å and 1 As at 2.12 Å. One As lies on a 4-fold site of C, with 4 C at 1.80 to 2.18 Å and 1 Si at 2.12 Å. Those two atoms are 2.12 Å apart. Of the host's other atoms, these have drawn apart: C–C from 1.54 to 2.36 Å.", "relaxation_energy_eV": {"HSE06": 0.8, "DD-r²SCAN": 0.73, "HISS": 0.8, "r²SCAN": 0.69}, "phonon_energy_meV": {"HSE06": 53, "DD-r²SCAN": 53, "HISS": 54, "r²SCAN": 52}, "Huang_Rhys_factor": {"HSE06": 15.0, "DD-r²SCAN": 14.0, "HISS": 15.0, "r²SCAN": 13.0}}], "electron_capture": {"reaction": "As_C–Si_C(0) + e⁻ → As_C–Si_C(-1)", "centre": "neutral", "energy_released_eV": {"HSE06": 1.32, "DD-r²SCAN": 1.39, "HISS": 1.56, "r²SCAN": 0.86}, "barrier_rests_on_an_extended_curve_in": "HSE06, DD-r²SCAN, HISS and r²SCAN", "barrier_on_the_curves_eV": {"HSE06": 0.08, "r²SCAN": 0.01}, "Marcus's_barrier_eV": {"HSE06": 0.2, "DD-r²SCAN": 0.28, "HISS": 0.35, "r²SCAN": 0.05}, "emitted_light_eV": {"HSE06": 0.52, "DD-r²SCAN": 0.66, "HISS": 0.77, "r²SCAN": 0.17}, "its_width_at_0_K_eV": {"DD-r²SCAN": 0.42, "HISS": 0.47}, "absorbed_light_that_frees_the_carrier_eV": {"HSE06": 1.75, "DD-r²SCAN": 1.82, "HISS": 2.02, "r²SCAN": 1.26}, "direct_multiphonon_cross_section_at_300_K_cm²": {"HSE06": 1e-15, "DD-r²SCAN": 2.1e-16, "HISS": 7.4e-17, "r²SCAN": 6.3e-15}, "its_range_among_the_hybrids_in_decades": 1.1, "in_HSE06": {"coupling_eV_per_u½Å": 0.043, "coupling_taken_at": "As_C–Si_C(-1)", "Sommerfeld_factor_at_300_K": 1.0, "coefficient_at_300_K_cm³_per_s": 1.7e-08, "cross_section_cm²": {"150 K": 7.3e-16, "450 K": 1.4e-15}, "its_activation_energy_near_300_K_eV": 0.02}}, "hole_capture": {"reaction": "As_C–Si_C(-1) + h⁺ → As_C–Si_C(0)", "centre": "attractive", "energy_released_eV": {"HSE06": 3.97, "DD-r²SCAN": 4.19, "HISS": 4.46, "r²SCAN": 3.5}, "barrier_on_the_curves_eV": {"HSE06": "not found, as the level stops moving", "DD-r²SCAN": "not found, as the level stops moving", "HISS": "not found, as the level stops moving", "r²SCAN": "not found, as the level stops moving"}, "Marcus's_barrier_eV": {"HSE06": "over 2.5", "DD-r²SCAN": "over 2.5", "HISS": "over 2.5", "r²SCAN": "over 2.5"}, "emitted_light_eV": {"HSE06": 3.54, "DD-r²SCAN": 3.76, "HISS": 4.0, "r²SCAN": 3.09}, "its_width_at_0_K_eV": {"HSE06": 0.21, "DD-r²SCAN": 0.23, "HISS": 0.24, "r²SCAN": 0.21}, "absorbed_light_that_frees_the_carrier_eV": {"HSE06": 4.77, "DD-r²SCAN": 4.92, "HISS": 5.25, "r²SCAN": 4.18}, "no_cross_section": "The curves give none."}, "agreement_between_methods": {"the_level_lies": {"in the gap's upper half": "HSE06, DD-r²SCAN, HISS and r²SCAN"}, "the_electron's_capture_is": {"inverted": "HSE06, DD-r²SCAN, HISS and r²SCAN"}, "the_hole's_capture_is": {"inverted": "HSE06, DD-r²SCAN, HISS and r²SCAN"}, "range_of_λ_among_the_hybrids_as_percent_of_its_mean": 8}, "atoms_in_HSE06": {"orbital_that_takes_the_carrier": "By Löwdin's projections at x = 0.5 and one k-point, which can make like atoms differ, it has 48% on C1 (mostly p), 10% on C7 (mostly p) and 6% on Si1 (mostly p), and 4% on the half of the atoms that is furthest from the defect.", "bonds_and_near_distances_that_change_most_Å_from_0_to_-1": ["C1–As1 2.502 → 2.183", "C1–C7 2.05 → 2.36", "C7–Si1 2.034 → 1.869", "C4–As1 1.775 → 1.832", "Si1–As1 2.080 → 2.123", "Si1–C3 1.736 → 1.766", "C2–Si1 1.736 → 1.766"], "columns": "atom | place at x = 0, in Å from the defect's middle | move to x = 1, in Å | moments at x = 0 and 1, in μB", "nearest_atoms": ["Si1 | -0.64 0.64 -0.52 | -0.12 0.12 0.01 | 0.09 0.00", "As1 | 0.64 -0.64 0.52 | -0.07 0.07 -0.02 | 0.02 0.00", "C1 | -1.10 1.10 0.99 | 0.18 -0.18 0.11 | 0.32 0.00", "C2 | -1.28 -0.74 -1.36 | -0.01 0.03 0.01 | 0.01 0.00", "C3 | 0.74 1.28 -1.36 | -0.03 0.01 0.01 | 0.01 0.00", "C4 | 1.69 -1.69 -0.45 | 0.00 0.00 0.03 | 0.00 0.00", "C5 | -0.36 -1.67 1.58 | 0.00 -0.01 0.00 | 0.01 0.00", "C6 | 1.67 0.36 1.58 | 0.01 0.00 0.00 | 0.01 0.00", "C7 | -2.07 2.07 -0.52 | 0.00 0.00 -0.07 | 0.16 0.00"]}, "curves_in_HSE06": {"columns": "x | Q in u½Å | the cell's energy in eV above its own minimum, of As_C–Si_C(0) | of As_C–Si_C(-1). Brackets mark a point that the curve leaves out, as one charge's electrons are changing their state there or before it, and a dash one that wasn't obtained.", "points": ["-2.11 | -3.67 | 2.649 | –", "-1.89 | -3.29 | 1.911 | –", "-1.08 | -1.87 | 0.528 | (2.348)", "-0.53 | -0.91 | 0.149 | (1.594)", "0.00 | 0.00 | 0.000 | 0.799", "0.25 | 0.43 | 0.032 | 0.478", "0.50 | 0.87 | 0.122 | 0.226", "0.75 | 1.30 | 0.257 | 0.060", "1.00 | 1.74 | 0.429 | 0.000", "1.39 | 2.41 | 0.799 | 0.174", "1.71 | 2.97 | (1.293) | 0.636", "2.01 | 3.50 | (2.055) | 1.434", "2.31 | 4.02 | – | 2.632"]}, "host_crystal": {"primitive_cell_Å": ["0.0000 1.7799 -1.7799", "-1.7799 -1.7799 0.0000", "0.0000 1.7799 1.7799"], "supercell_matrix": [[-3, 0, 3], [-3, 0, -3], [-3, -6, -3]], "nearest_image_Å": 10.7, "means_over_directions_in_r²SCAN": {"optical_permittivity": 5.78, "static_permittivity": 5.78}, "masses_of_one_band_and_valley_in_HSE06": {"electron": {"density_of_states": 0.48, "harmonic_mean": 0.37}, "hole": {"density_of_states": 0.61, "harmonic_mean": 0.33}}}, "notes_on_the_results": {"notes_with_values_in_HSE06_unless_they_name_another_method": ["This As_C–Si_C(0) lies 0.24 eV above the lowest that was found at that charge, and so is metastable. The level between the two charges' lowest states is at 4.21 eV from the valence band's edge.", "As_C–Si_C(0) is never the lowest charge (a negative U), by at least 0.33 eV: +1 and -1 are equal at 4.54 eV from the valence band's edge.", "In the search for starts this pair at 0 and -1 lay above its separated parts at every Fermi level, so there it isn't bound, and would last only while they can't move.", "In HSE06, DD-r²SCAN, HISS and r²SCAN the level stops moving along the line before it reaches the valence band. An excited state, which an extended curve may follow, or other motions could still take it there, so this doesn't show that holes are captured slowly."]}, "run_times": ["HSE06 relaxation and search for lower electronic states in our DFT code, 4 runs (216 atoms): 25 to 46 s each on one H100.", "HSE06 in our DFT code: both charges' relaxations, the points of both curves, and the searches for lower electronic states (216 atoms): 197 s on one H100.", "HSE06 relaxation of the perfect supercell, and band edges in the primitive cell, in our DFT code (216 atoms): 9 s on one H200.", "HSE06 electron–phonon couplings with the band edges in our DFT code (216 atoms): 105 s on one H100.", "DD-r²SCAN in our DFT code: both charges' relaxations, the points of both curves, and the searches for lower electronic states (216 atoms): 243 s on one H100.", "DD-r²SCAN relaxation of the perfect supercell, and band edges in the primitive cell, in our DFT code (216 atoms): 15 s on one H200.", "HISS in our DFT code: both charges' relaxations, the points of both curves, and the searches for lower electronic states (216 atoms): 247 s on one H100.", "HISS relaxation of the perfect supercell, and band edges in the primitive cell, in our DFT code (216 atoms): 27 s on one H200.", "r²SCAN in our DFT code: both charges' relaxations, the points of both curves, and the searches for lower electronic states (216 atoms): 1,154 s on 32 vCPUs (AMD EPYC 9755).", "r²SCAN relaxation of the perfect supercell, and band edges in the primitive cell, in our DFT code (216 atoms): 27 s on 32 vCPUs (Intel Xeon)."]}